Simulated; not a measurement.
{"series": "MoO2I2* + BH2* → MoO2I* + BH2I*, on the clean faces of conductors", "what_changes": "the face", "about": "These values are gathered from the members' own records, and the series may have further members that aren't given here. A pair of members is compared in the methods that have both. The methods disagree on it if two put it in opposite orders, each by more than any stated margin, and it's otherwise too close to tell if one is within that margin. Signs are counted likewise. A percentage is null where the mean size is within the margin. Agreement between methods doesn't show that they're right.", "quantities": [{"quantity": "the barrier, as the rise from the reactants to the highest of them, the top and the products, in eV", "methods_and_checks": ["Plane-wave PAW DFT. rev-vdW-DF2 made the structures and vibrations, from starts that learned potentials proposed, and r²SCAN+rVV10, optB88-vdW and RPBE are single points on those structures. optB88-vdW is close kin to rev-vdW-DF2, so their agreement shows little, and RPBE has no dispersion, so it binds large fragments too weakly. A star marks what is adsorbed. Each fragment is alone in its cell on a clean face, where a film that grows is crowded and rough. Energies are electronic, with no zero-point energy unless they say so. Against 15 barriers of small molecules on Ru, Rh, Ir and NiAl, derived from measurements (three are those of functionals that match molecular beams, one of them RPBE), the mean absolute error was 0.41 eV (46% of the mean size) in rev-vdW-DF2, 0.50 (55%) in r²SCAN+rVV10, 0.35 (39%) in optB88-vdW and 0.16 (18%) in RPBE. On average rev-vdW-DF2 put the 7 from the gas 0.56 eV (77%) too low, the 5 splittings on the surface 0.29 eV (31%) too low and the 3 recombinations 0.28 eV (22%) too high. In rev-vdW-DF2, 29 differences between them of over 0.2 eV (0.87 on average) were 58% off, and 86% had the right sign. So rev-vdW-DF2 missed our pass mark (0.2 eV and 25%, with differences under 50% off and 85% right in sign). RPBE met it. Trends between faces are barely tested. No measured case had a halogen, a precursor or a large ligand, or was on Mo or a silicide. In all 26 whole reactions that were checked against tabulated enthalpies (of metal halides, carbonyls and RuO₄), all four methods put the way from the gaseous precursor to the film too far uphill, by a mean 1.6 to 1.9 eV a molecule (47% to 57% of the mean size). Their spread doesn't show this error, and how it's shared among the steps is unknown."], "members": [{"member": "Mo(110)", "note": "On the lowest proposed path DFT found no saddle, and its products relaxed straight back to the reactants. The path may rise further, so the barrier is a lower bound for it. MoO2I* is 0.47 eV higher in rev-vdW-DF2 in the lowest pose found with no bond past the usual limit.", "rev-vdW-DF2": 1.51, "r²SCAN+rVV10": 1.68, "optB88-vdW": 1.47, "RPBE": 1.47}, {"member": "Mo(111)", "note": "On the lowest proposed path DFT couldn't converge this step's saddle, so the barrier is only an estimate, which may be too high or too low. MoO2I2* is 0.21 eV higher in rev-vdW-DF2 in the lowest pose found with no bond past the usual limit. MoO2I* has a pose 0.33 eV lower in rev-vdW-DF2 that counts as broken, though its Mo–I distance is only 3.57 Å, so its energy depends on where a bond is taken to end. ", "rev-vdW-DF2": 3.68, "r²SCAN+rVV10": 4.04, "optB88-vdW": 3.48, "RPBE": 3.24}, {"member": "Mo(321)", "note": "On the lowest proposed path DFT couldn't converge this step's saddle, so the barrier is only an estimate, which may be too high or too low. ", "r²SCAN+rVV10": 1.65, "optB88-vdW": 1.44, "RPBE": 1.33}]}, {"quantity": "the reaction's energy, in eV", "methods_and_checks": ["Plane-wave PAW DFT. rev-vdW-DF2 made the structures and vibrations, from starts that learned potentials proposed, and r²SCAN+rVV10, optB88-vdW and RPBE are single points on those structures. optB88-vdW is close kin to rev-vdW-DF2, so their agreement shows little, and RPBE has no dispersion, so it binds large fragments too weakly. A star marks what is adsorbed. Each fragment is alone in its cell on a clean face, where a film that grows is crowded and rough. Energies are electronic, with no zero-point energy unless they say so. Against 9 binding energies of H, O and small molecules on Ru, Rh and Ir, derived from measurements, the mean absolute error was 0.33 eV (29% of the mean size) in rev-vdW-DF2, 0.49 (43%) in r²SCAN+rVV10, 0.33 (29%) in optB88-vdW and 0.29 (25%) in RPBE. In rev-vdW-DF2, all of them were too strong. RPBE's error is mostly that of NH₃ and two alkanes, which it binds too weakly or not at all. In rev-vdW-DF2, 7 differences between them of over 0.2 eV (0.61 on average) were 25% off, and 100% had the right sign. So rev-vdW-DF2 missed our pass mark (0.2 eV and 25%, with differences under 50% off and 85% right in sign). Trends between faces are barely tested. No measured case had a halogen, a precursor or a large ligand, or was on Mo or a compound. In all 26 whole reactions that were checked against tabulated enthalpies (of metal halides, carbonyls and RuO₄), all four methods put the way from the gaseous precursor to the film too far uphill, by a mean 1.6 to 1.9 eV a molecule (47% to 57% of the mean size). Their spread doesn't show this error, and how it's shared among the steps is unknown."], "members": [{"member": "Mo(111)", "note": "MoO2I2* is 0.21 eV higher in rev-vdW-DF2 in the lowest pose found with no bond past the usual limit. MoO2I* has a pose 0.33 eV lower in rev-vdW-DF2 that counts as broken, though its Mo–I distance is only 3.57 Å, so its energy depends on where a bond is taken to end.", "rev-vdW-DF2": 3.68, "r²SCAN+rVV10": 4.04, "optB88-vdW": 3.48, "RPBE": 3.24}, {"member": "Mo(321)", "rev-vdW-DF2": 1.18, "r²SCAN+rVV10": 1.32, "optB88-vdW": 1.14, "RPBE": 1.24}], "agreement": {"margin": 0.05, "all methods but RPBE": {"on_each_member's_sign": {"agree": 2, "disagree": 0}, "on_each_pair's_order": {"agree": 1, "disagree": 0}}, "all methods": {"on_each_member's_sign": {"agree": 2, "disagree": 0}, "on_each_pair's_order": {"agree": 1, "disagree": 0}}, "r²SCAN+rVV10 against rev-vdW-DF2": {"on_each_member's_sign": {"agree": 2, "disagree": 0}, "on_each_pair's_order": {"agree": 1, "disagree": 0}, "mean_difference": 0.25, "mean_absolute_difference_as_percent_of_the_mean_size": 10.3, "mean_absolute_difference_in_changes_between_members_as_percent_of_their_mean_size": 8.8}, "optB88-vdW against rev-vdW-DF2": {"on_each_member's_sign": {"agree": 2, "disagree": 0}, "on_each_pair's_order": {"agree": 1, "disagree": 0}, "mean_difference": -0.12, "mean_absolute_difference_as_percent_of_the_mean_size": 4.9, "mean_absolute_difference_in_changes_between_members_as_percent_of_their_mean_size": 6.4}, "RPBE against rev-vdW-DF2": {"on_each_member's_sign": {"agree": 2, "disagree": 0}, "on_each_pair's_order": {"agree": 1, "disagree": 0}, "mean_difference": -0.19, "mean_absolute_difference_as_percent_of_the_mean_size": 10.3, "mean_absolute_difference_in_changes_between_members_as_percent_of_their_mean_size": 20.0}}}]}